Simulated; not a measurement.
{"formula": "Ag2PbNpCl8", "space_group": "P-1", "property": "magnetic ground state among collinear orders", "method": {"name": "r²SCAN+rVV10", "program": "dft", "known_error": "On compounds of Ce, Yb and the actinides in our tests, it told rightly whether a magnet has a net moment or is an antiferromagnet in 29 of 41, and gave moments to 30 of 43 that have no magnetic order."}, "notes": ["The moments are spins alone, and a site's is that within a sphere whose radius is about 0.4 of its atom's shortest bond.", "The values with spin–orbit coupling rest on a further run, with no atom moved and the spins started along c. All the others leave it out. A small change in an actinide's spin doesn't show that the coupling matters little.", "A partly filled 5f shell has several states in r²SCAN, and a calculation can end in one that is up to 0.1 eV per atom above the lowest, with another gap and another ranking of the magnetic orders.", "The moments on neptunium are the spins alone, without the orbital moment, which opposes the spin and is usually as large or larger. The real moments on neptunium, and their order, may be quite different, or they may vanish.", "r²SCAN puts the filled 5f levels of neptunium too high and the empty ones too low, so the real gap may be much wider than r²SCAN's, as it was by 1.5 to 2 eV in our tests of three dioxides."], "caution": "Some of these results are doubtful; see the notes after them.", "structure": {"cell": {"a": 6.451, "b": 6.38, "c": 8.488, "alpha": 109.14, "beta": 89.71, "gamma": 100.69}, "sites": [["Ag", "2i", 0.5106, 0.7204, 0.1999], ["Pb", "1a", 0, 0, 0], ["Np", "1b", 0, 0, 0.5], ["Cl", "2i", 0.0795, 0.7215, 0.2047], ["Cl", "2i", 0.1328, 0.7693, 0.6685], ["Cl", "2i", 0.3743, 0.2365, 0.51], ["Cl", "2i", 0.4148, 0.2593, 0.0833]], "relaxed_in": "r²SCAN+rVV10", "starting_structure": "a calculated one from the Alexandria database"}, "values": {"magnetic_order": "ferromagnetic", "kind_of_order_is_decided_in_this_method": false, "net_moment_μB_per_formula_unit": 3.0, "magnetisation_T": 0.11, "site_moments_μB": {"Np": 2.86}, "with_spin_orbit": {"sizes_of_spin_moments_μB": {"Np": 2.72}, "net_spin_moment_μB_per_formula_unit": 2.87}, "without_it_on_the_same_k_points": {"sizes_of_spin_moments_μB": {"Np": 2.86}, "net_spin_moment_μB_per_formula_unit": 3.0}}, "ground_state": {"method": "r²SCAN+rVV10", "program": "dft", "energy_above_hull_meV_per_atom": 47}, "notes_on_the_results": {"notes": ["The lowest orders that were compared lie within 1 meV per magnetic atom of each other, so in this method the crystal would order only below about 10 K, if at all, unless other pairs of spins couple more strongly.", "The crystal's relaxation moved far from the starting structure.", "The magnetic order is undecided, since the lowest states are too close to rank with confidence. One of them has opposed spins and no net moment, and the values are for another.", "This is the lowest state found from 13 collinear starts. With the full k-points, and relaxed only where that promised a gain, the best other state, in which the share of Np–Np pairs that are opposed is none at 6.38 Å, all at 6.45 Å and none at 8.49 Å, lies within 0.1 meV per Np of it. The gap depends on the order: in r²SCAN+rVV10 and on the same k-points, another state, with opposed spins and no net moment, has a gap that is 0.07 eV wider."]}}